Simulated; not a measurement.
{"formula": "Sr2Ti2Sb2OF2", "space_group": "I4/mmm", "property": "relaxed structure and formation energy", "method": {"name": "r²SCAN", "program": "dft", "known_error": "On oxides and halides in our tests, it missed measured formation enthalpies by 0.07 eV per atom and volumes by 1% on average. Its competing phases and elements may have used any of our builds. Put on one zero, their energies agreed within 0.13 meV per atom in nine of ten, but about one magnetic run in fifty ended in another state."}, "notes": ["A learned potential took the relaxation's first steps, and DFT finished it. No distortion of lower symmetry was looked for, except any that an order of spins or orbitals brings, so the crystal may be unstable against one.", "The values with spin–orbit coupling rest on a further run, with no atom moved and the spins started along c. All the others leave it out.", "The hull is built from a list of measured and predicted phases of these elements, in the same method. Most of those were relaxed by a learned potential and then loosely by DFT, which in a few left the potential's cell as it was.", "In our tests the cohesive energies of 22 transition metals missed by 0.4 eV per atom on average, and a compound carries its elements' errors in proportion.", "Our list of phases has no other structure of this formula, so none was compared.", "Without a U, r²SCAN can turn an insulating oxide or halide with moments into a metal.", "r²SCAN can give a metal moments that are too large, or that the real one lacks, and can choose the wrong order."], "caution": "Some of these results are doubtful; see the notes after them.", "structure": {"cell": {"a": 4.118, "c": 20.983}, "sites": [["Sr", "4e", 0, 0, 0.1838], ["Ti", "4c", 0, 0.5, 0], ["Sb", "4e", 0, 0, 0.4041], ["O", "2a", 0, 0, 0], ["F", "4d", 0, 0.5, 0.25]], "relaxed_in": "r²SCAN", "before_relaxation": {"source": "a calculated one from the Materials Project", "space_group": "I4/mmm", "cell": {"a": 4.127, "c": 20.952}, "sites": [["Sr", "4e", 0, 0, 0.1835], ["Ti", "4c", 0, 0.5, 0], ["Sb", "4e", 0, 0, 0.4043], ["O", "2a", 0, 0, 0], ["F", "4d", 0, 0.5, 0.25]]}}, "values": {"formation_energy_eV_per_atom": -2.479, "energy_above_hull_meV_per_atom": 0, "cohesive_energy_eV_per_atom": 5.0, "band_gap_eV": 0.0, "states_at_fermi_level_per_eV_per_atom": 0.02, "unenhanced_sommerfeld_coefficient_mJ_per_K2_per_mol_of_atoms": 0.06, "density_g_per_cm3": 5.31, "volume_Å3_per_atom": 19.76, "magnetic_order": "antiferromagnetic", "kind_of_order_is_decided_in_this_method": true, "net_moment_μB_per_formula_unit": 0.0, "formation_energy_with_spin_orbit_eV_per_atom": -2.479, "band_gap_with_spin_orbit_eV": 0.0, "states_at_fermi_level_with_spin_orbit_per_eV_per_atom": 0.02, "dimensions_of_bonding": 3, "is_polar": false, "nearest_neighbours_Å": {"Ti–O": 2.06, "Sr–F": 2.48, "Ti–Sb": 2.88}, "neighbours": {"Sr": "4 F at 2.48 Å and 4 Sb at 3.45 Å", "Ti": "2 O at 2.06 Å (180° apart), 4 Sb at 2.88 Å and 4 Ti at 2.91 Å", "Sb": "4 Ti at 2.88 Å and 4 Sr at 3.45 Å", "O": "4 Ti at 2.06 Å [OTi₄ square]", "F": "4 Sr at 2.48 Å [FSr₄ tetrahedron]"}, "lowest_mixture_of_other_formulas": [{"formula": "SrTi2Sb2O", "space_group": "P4/mmm", "share_of_atoms": 0.667, "formation_energy_eV_per_atom": -1.526, "structure_is_from": "our own calculations"}, {"formula": "SrF2", "space_group": "Fm-3m", "share_of_atoms": 0.333, "formation_energy_eV_per_atom": -4.24, "structure_is_from": "the Materials Project"}], "energy_above_that_mixture_meV_per_atom": -49}, "notes_on_the_results": {"notes": ["The states at the Fermi level are averaged over about 0.1 eV. Its bands overlap so little that this average may be what gives it most of them, so they and the Sommerfeld coefficient are only rough.", "Through its 4 F, Sr shares edges with 4 Sr, and corners with 4 Sr (Sr–F–Sr 112°). That count leaves out Ti, Sb and O.", "The formation energy is relative to fcc Sr (ferromagnetic in r²SCAN, unlike the real metal; the moments lower that metal by about 8 meV per Sr atom), ω-Ti (lower in r²SCAN than its usual form), rhombohedral Sb, O₂ molecules and F₂ molecules.", "The relaxed crystal is itself among the listed phases, one from the Materials Project, and the Materials Project or the COD lists a sample in its space group.", "In its magnetic order, a distortion strains the crystal by up to 0.6% and shifts atoms by up to 0.05 Å, which is averaged out in the structure that is given. Before that averaging, half of Ti has 2 O at 2.03 and 2.06 Å and half has 2 O at 2.07 Å.", "Any gap is under 0.05 eV, as the valence and conduction bands touch or nearly do. They are at most 0.01 eV apart.", "With spin–orbit coupling any gap is at most 0.01 eV."]}, "run_times": {"relaxation_and_ground_state": ["r²SCAN single point, 5 runs (9 atoms): from 9 s (64 k-points, spin-polarised) to 16 s (256 k-points, spin-polarised, light settings) on 4 vCPUs, summing to 60 s.", "r²SCAN single point, 12 runs (spin-polarised): from 7 s (18 atoms, 128 k-points, light settings) to 52 s (36 atoms, 144 k-points) on 16 vCPUs (AMD EPYC), summing to 4.2 min.", "r²SCAN relaxation, 4 runs (spin-polarised): from 10 s (9 atoms, 243 k-points, 8 steps) to 62 s (36 atoms, 75 k-points, 5 steps) on 16 vCPUs (AMD EPYC), summing to 1.9 min.", "r²SCAN single point with band energies, 2 runs (18 atoms, 288 k-points, spin-polarised): 40 s (bands at 22 k-points) and 67 s (bands at 225 k-points) on 16 vCPUs (AMD EPYC).", "r²SCAN single point with density of states (18 atoms, 80 k-points, 640-point k-mesh for the density of states, spin-polarised): 50 s on 16 vCPUs (AMD EPYC).", "r²SCAN+SOC single point with density of states (18 atoms, 80 k-points, 640-point k-mesh for the density of states): 12 min on 16 vCPUs (AMD EPYC).", "r²SCAN+SOC single point with band energies (18 atoms, 80 k-points, bands at 10 k-points): 2.8 min on 16 vCPUs (AMD EPYC).", "Together these used 6.3 vCPU-hours."]}}